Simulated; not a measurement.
{"formula": "LaNiIn4", "space_group": "Cmcm", "property": "relaxed structure and formation energy", "method": {"name": "r²SCAN", "program": "dft", "known_error": "On alloys and other crystals with few anions or none in our tests, it missed measured formation enthalpies by 0.05 eV per atom and volumes by 1.5% on average. Its competing phases and elements may have used one too. Put on one zero, their energies agreed within 0.13 meV per atom in nine of ten, but about one magnetic run in fifty ended in another state."}, "notes": ["A learned potential took the relaxation's first steps, and DFT finished it. No distortion of lower symmetry was looked for, except any that an order of spins or orbitals brings, so the crystal may be unstable against one.", "The hull is built from a list of measured and predicted phases of these elements, in the same method. Most of those were relaxed by a learned potential and then loosely by DFT, which in a few left the potential's cell as it was.", "In our tests the cohesive energies of 22 transition metals missed by 0.4 eV per atom on average, and a compound carries its elements' errors in proportion.", "The states at the Fermi level are averaged over about 0.1 eV.", "A label such as In1 counts that element's sites, in the structure's order.", "The formation energy is relative to double hcp La, ferromagnetic fcc Ni and tetragonal In.", "Our list of phases has no other structure of this formula, so none was compared."], "values": {"formation_energy_eV_per_atom": -0.494, "energy_above_hull_meV_per_atom": 0, "cohesive_energy_eV_per_atom": 3.52, "band_gap_eV": 0.0, "states_at_fermi_level_per_eV_per_atom": 0.37, "unenhanced_sommerfeld_coefficient_mJ_per_K2_per_mol_of_atoms": 0.88, "density_g_per_cm3": 7.91, "volume_Å3_per_atom": 22.99, "magnetic_order": "none", "dimensions_of_bonding": 3, "is_polar": false, "nearest_neighbours_Å": {"Ni–In": 2.53, "In–In": 2.9, "La–In": 3.28}, "neighbours": {"La": "13 In at 3.28 to 3.68 Å and 2 Ni at 3.48 Å", "Ni": "7 In (1 at 2.53, 2 at 2.59 and 4 at 2.75 Å) and 2 La at 3.48 Å", "In1": "8 In (4 at 3.17, 2 at 3.24 and 2 at 3.62 Å) and 4 La at 3.50 Å [cuboctahedron]", "In2": "1 Ni at 2.53 Å, 8 In (4 at 3.17 and 4 at 3.29 Å) and 3 La (1 at 3.28 and 2 at 3.68 Å) [cuboctahedron]", "In3": "3 Ni (1 at 2.59 and 2 at 2.75 Å), 6 In at 2.90 to 3.29 Å and 3 La (2 at 3.36 and 1 at 3.58 Å)"}, "lowest_mixture_of_other_formulas": [{"formula": "LaNi3In6", "space_group": "Pmmn", "share_of_atoms": 0.556, "formation_energy_eV_per_atom": -0.373, "structure_is_from": "the Materials Project"}, {"formula": "LaIn3", "space_group": "P6_3/mmc", "share_of_atoms": 0.444, "formation_energy_eV_per_atom": -0.598, "structure_is_by_analogy": true}], "energy_above_that_mixture_meV_per_atom": -21}, "measured": ["Measured at an unlisted temperature: a = 4.482 Å, b = 16.895 Å and c = 7.221 Å (Kalychak et al., Chemistry - A European Journal 7, 5343, 2001; COD 1536387). The relaxed volume is 0.9% larger. In the measured cell, the relaxed fractional coordinates put every atom within 0.03 Å of its measured place.", "Measured: volume 22.78 Å³/atom (diffraction)."], "structure": {"cell": {"a": 4.497, "b": 16.949, "c": 7.24}, "sites": [["La", "4c", 0, 0.3831, 0.25], ["Ni", "4c", 0, 0.7263, 0.25], ["In", "4a", 0, 0, 0], ["In", "4c", 0, 0.5768, 0.25], ["In", "8f", 0, 0.1899, 0.0495]], "relaxed_in": "r²SCAN", "before_relaxation": {"source": "a measured one from the Crystallography Open Database", "space_group": "Cmcm", "cell": {"a": 4.482, "b": 16.895, "c": 7.221}, "sites": [["La", "4c", 0, 0.3821, 0.25], ["Ni", "4c", 0, 0.7267, 0.25], ["In", "4a", 0, 0, 0], ["In", "4c", 0, 0.5759, 0.25], ["In", "8f", 0, 0.1886, 0.0494]]}}, "notes_on_the_results": {"notes": ["The relaxed crystal is itself among the listed phases, one from the Materials Project, and the Materials Project or the COD lists a sample in its space group.", "No lower state came from starting with parallel or opposed spins."]}, "run_times": {"relaxation_and_ground_state": ["r²SCAN single point, 7 runs (12 atoms): from 13 s (144 k-points, light settings) to 53 s (144 k-points, spin-polarised, light settings) on 4 vCPUs (AMD EPYC), summing to 3.4 min.", "r²SCAN single point, 5 runs: from 11 s (24 atoms, 72 k-points, spin-polarised, light settings) to 47 s (24 atoms, 96 k-points, spin-polarised, light settings) on 16 vCPUs, summing to 1.8 min.", "r²SCAN relaxation (12 atoms, 160 k-points, 5 steps): 9 s on 16 vCPUs (AMD EPYC).", "r²SCAN single point with band energies (12 atoms, 162 k-points, bands at 152 k-points): 17 s on 16 vCPUs (AMD EPYC).", "Together these used 49 vCPU-minutes."]}}